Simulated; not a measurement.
{"formula": "Mg3Ag2Zn5", "space_group": "P-1", "property": "plasma frequency and Fermi velocity", "method": {"name": "r²SCAN", "program": "The DFT code and BoltzTraP2 26.3.1", "known_error": "In our tests on 28 metals, its plasma frequencies missed the measured ones by 13% in the median and were mostly too high, most of all in the magnets Fe and FeSn, at 1.7 and 2.6 times the measured."}, "notes": ["BoltzTraP2 interpolated the bands from 7088 irreducible k-points. The sums over the Fermi surface are at 300 K, without spin–orbit coupling. The plasma frequency is Drude's, unscreened. All electrons are taken to have one mean free path λ, which isn't calculated. Correlations that make electrons heavier are left out."], "structure": {"cell": {"a": 6.803, "b": 7.434, "c": 7.992, "alpha": 117.98, "beta": 106.2, "gamma": 94.06}, "sites": [["Mg", "2i", 0.1731, 0.4639, 0.2714], ["Mg", "2i", 0.2314, 0.9864, 0.5436], ["Mg", "2i", 0.2991, 0.7781, 0.116], ["Ag", "2i", 0.1182, 0.3319, 0.8698], ["Ag", "2i", 0.4403, 0.2341, 0.4379], ["Zn", "2i", 0.0281, 0.0427, 0.1859], ["Zn", "2i", 0.0988, 0.3475, 0.5393], ["Zn", "2i", 0.2632, 0.7406, 0.7249], ["Zn", "2i", 0.354, 0.1175, 0.0358], ["Zn", "2i", 0.4626, 0.4947, 0.8265]], "relaxed_in": "r²SCAN", "starting_structure": "a calculated one from the Alexandria database"}, "values": {"plasma_frequency_eV": 4.9, "rms_fermi_velocity_1e5_m_per_s": 8.17, "resistivity_times_mean_free_path_1e-16_ohm_m2": 18.1, "lowest_plasma_frequency_eV": 4.61, "highest_plasma_frequency_eV": 5.27, "resistivity_times_mean_free_path_along_best_axis_1e-16_ohm_m2": 16.5, "resistivity_times_mean_free_path_along_worst_axis_1e-16_ohm_m2": 19.7}, "ground_state": {"method": "r²SCAN", "program": "dft", "energy_above_hull_meV_per_atom": 44, "magnetic_order": "none"}, "notes_on_the_results": {"notes": ["The plasma frequency is 5.27 eV at 29° from c, 4.78 at 21° from [110] and 4.61 at 20° from [1−10], with a root mean square of 4.90. On their own k-mesh, these sums have 0.23 states per eV and atom at the Fermi level.", "The resistivity times λ is 16.5 × 10⁻¹⁶ Ω m² at 23° from [10−1], 18.3 at 21° from the normal to the ac plane and 19.7 at 21° from [101], with a harmonic mean of 18.1."]}, "run_times": {"this_property": ["r²SCAN single point with band energies, 15 runs (20 atoms, 150 k-points): from 24 s (bands at 128 k-points) to 3.3 min (bands at 1,182 k-points) on 16 vCPUs, summing to 23 min.", "BoltzTraP2, band interpolation and Boltzmann transport, 4 runs (20 atoms, 6 bands): from 7 s (128 irreducible k-points) to 31 s (2,566 irreducible k-points) on 4 vCPUs (Intel Xeon), summing to 55 s.", "BoltzTraP2, band interpolation and Boltzmann transport (20 atoms, 6 bands, 7,088 irreducible k-points): 1.8 min on 32 vCPUs (Intel Xeon).", "Together these used 7.1 vCPU-hours."]}}